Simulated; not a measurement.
{"formula": "C11H8Fe2O8S3", "space_group": "P-1", "property": "Mössbauer parameters", "of": {"nucleus": "57Fe"}, "method": {"name": "r²SCAN+rVV10", "program": "dft", "known_error": "In our tests its isomer shifts missed 37 measured ones by 0.07 mm/s on average, and its splittings were typically a quarter off, but far more in FeSi, FeP and FeSe and where d orbitals are nearly degenerate."}, "notes": ["The parameters are for atoms at rest. Velocities are for the γ ray of 14.41 keV. The splitting has the sign of eQVzz, for the excited level's tabulated quadrupole moment Q of +160 mb (Stone, IAEA, INDC(NDS)-0833, 2021). A site's number counts its element's sites in the structure's order.", "The isomer shift is against α-iron, at room temperature, from the density at the nucleus by a straight line that is fitted to the measured shifts of 37 sites.", "The remaining notes are on the crystal's structure and ground state.", "In a crystal of molecules, the gap in r²SCAN+rVV10 was typically 35 to 45% narrower than by G₀W₀ in our tests."], "values": {"sites": {"Fe1": {"isomer_shift_mm_per_s": -0.23, "quadrupole_splitting_mm_per_s": 0.33, "Vzz_1e21_V_per_m2": 1.85, "asymmetry": 0.66, "Vzz_axis": "at 30° to its shortest bond (to C)"}, "Fe2": {"isomer_shift_mm_per_s": -0.17, "quadrupole_splitting_mm_per_s": -0.74, "Vzz_1e21_V_per_m2": -4.09, "asymmetry": 0.77, "Vzz_axis": "at 81° to its shortest bond (to C)"}}, "mean_isomer_shift_mm_per_s": -0.2}, "structure": {"cell": {"a": 7.662, "b": 7.879, "c": 14.376, "alpha": 96.22, "beta": 103.34, "gamma": 104.95}, "sites": [["Fe", "2i", 0.2142, 0.1009, 0.2616], ["Fe", "2i", 0.2589, 0.8433, 0.1481], ["H", "2i", 0.1325, 0.6377, 0.4502], ["H", "2i", 0.124, 0.2844, 0.6547], ["H", "2i", 0.1851, 0.757, 0.5717], ["H", "2i", 0.2335, 0.4109, 0.5773], ["H", "2i", 0.342, 0.2629, 0.638], ["H", "2i", 0.3237, 0.8217, 0.865], ["H", "2i", 0.3708, 0.7381, 0.5193], ["H", "2i", 0.4916, 0.2829, 0.122], ["C", "2i", 0.0285, 1.0003, 0.7614], ["C", "2i", 0.0293, 0.6919, 0.1119], ["C", "2i", 0.1782, 0.2411, 0.174], ["C", "2i", 0.2289, 0.7501, 0.5048], ["C", "2i", 0.2239, 0.9484, 0.047], ["C", "2i", 0.2447, 0.926, 0.3472], ["C", "2i", 0.2725, 0.2799, 0.3587], ["C", "2i", 0.2573, 0.3531, 0.6429], ["C", "2i", 0.2753, 0.6073, 0.7496], ["C", "2i", 0.3895, 0.7112, 0.1045], ["C", "2i", 0.4056, 0.7593, 0.8274], ["O", "2i", 0.1174, 0.4082, 0.9087], ["O", "2i", 0.1144, 0.597, 0.7098], ["O", "2i", 0.1498, 0.3335, 0.1197], ["O", "2i", 0.1857, 0.071, 0.7761], ["O", "2i", 0.2046, 0.0181, 0.9806], ["O", "2i", 0.3125, 0.3983, 0.4213], ["O", "2i", 0.3647, 0.4918, 0.725], ["O", "2i", 0.4747, 0.6303, 0.0743], ["S", "2i", 0.2216, 0.9552, 0.4616], ["S", "2i", 0.2833, 0.7448, 0.2952], ["S", "2i", 0.487, 0.0769, 0.2402]], "relaxed_in": "r²SCAN+rVV10", "starting_structure": "a measured one from the Crystallography Open Database"}, "ground_state": {"method": "r²SCAN+rVV10", "program": "dft", "energy_above_hull_meV_per_atom": 298, "magnetic_order": "none"}, "notes_on_the_results": {"notes": ["By Löwdin's projections, Fe1's d orbitals hold 6.89 electrons, and dxy + dx²−y² − (dxz + dyz)/2 − dz² is −0.01, with z along the axis of Vzz; Fe2's d orbitals hold 6.90 electrons, and dxy + dx²−y² − (dxz + dyz)/2 − dz² is −0.14, with z along the axis of Vzz. These counts move charge from anions to cations, so they compare only between sites with like neighbours, and to about 0.03 electron. A positive imbalance makes Vzz more positive, but uneven p orbitals, which aren't counted, often outweigh it.", "The remaining notes are on the crystal's structure and ground state.", "Its volume ends 10% smaller than in the measured structure from which it began. The calculation leaves out thermal and zero-point expansion."]}, "run_times": {"this_property": ["r²SCAN+rVV10 single point with electric field gradients (64 atoms, 64 k-points): 97 s on 16 vCPUs (Intel Xeon).", "r²SCAN+rVV10 single point (64 atoms, 64 k-points): 1.7 min on 16 vCPUs (Intel Xeon).", "Together these used 54 vCPU-minutes."]}}